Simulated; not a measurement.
{"film": "amorphous In–Ga–Sn–Zn oxide (In:Ga:Sn:Zn = 2:1:1:2)", "defect": "an oxygen vacancy", "series": "Oxygen vacancies in amorphous In–Ga–Sn–Zn oxide (In:Ga:Sn:Zn = 2:1:1:2), from site to site", "method": "Plane-wave PAW DFT in our DFT code, at the one k-point (¼, ¼, ¼) and at the film's own fixed lattice. r²SCAN found the structures, with the middle of a smooth cutoff at 330 eV in the searches and then at 540 eV. HSE06, DD-PBE0 and HISS are single points at those structures, at 510 eV. DD-PBE0 has 1/ε∞ = 0.259 of exact exchange, by the film's calculated ε∞, and HISS is a double range-separated hybrid. An even number of electrons was relaxed without spin, and then tested for a lower magnetic state in r²SCAN, but in the hybrids only at saddles with a narrow gap. \"HSE06, relaxed\" is no single point, but has each structure converged again in HSE06. At each charge DFT relaxed starting structures about the site, and for a full shell that stayed there a learned potential proposed more. The lowest form at the site was taken, which needn't be the lowest in the cell. Where hops were searched, it then settled, step by step, into any lower minimum that it reaches with its electrons kept, either over less than 0.2 eV or, if that minimum is no hop away, by a way no higher than its lowest hop. Values are for the settled form unless they say otherwise. A vacancy lies at that O site of the perfect film which is left over when all O are matched to those by the least movement, so it can move while trapped electrons stay on some of the same metals. An ionised one often settles at another site, and its main level then includes that move. Annealing, which wasn't done, would let an ionised one find lower sites and the glass close up further about it, and so raise its levels. Where no other start held two electrons, some moved metals or an O by 1 to 3 Å to make room for them, and how fast such a form arises is unknown. A formation energy has the Fermi level at the conduction edge, counts O from ½O₂ and H from ½H₂ at rest, and has Kumagai and Oba's correction for a charge's images. A level (q/q′) is the Fermi level at which those charges tie. Levels are counted from the same method's conduction edge in the perfect cell, with its atoms at rest, so a negative one is in the gap and a positive one in the band. That edge is at Γ, from a 2×2×2 mesh. Electrons that spread over more than a quarter of the atoms are the band's, and give no value. Atoms' shares and charges, lengths and harmonic wavenumbers are r²SCAN's. A free energy adds the ideal gas and three modes for each atom that comes or goes, and no other change in the film's vibrations or edges. To see whether the glass itself had relaxed, each full shell's form was undone, with any missing O put back in the best of up to 25 holes. A form one hop away wasn't, and may include such a gain. It's the end of one of the lowest few hops, and others may end lower. A metal counts as bonded to O and to H within 2.65 and 2.45 Å for In, 2.35 and 2.2 Å for Ga, 2.6 and 2.35 Å for Sn and 2.5 and 2.25 Å for Zn. A bond to O is broken or made if it passes that by 0.15 Å on both sides. Coordinates are in Å from the O, the vacant site, the H or the middle of two H.", "film's_making": "The film is modelled by 6 cubic and periodic cells of 145 atoms, with no surface and no hydrogen of their own. They're fully oxidised (In at +3, Ga at +3, Sn at +4, Zn at +2), so no cation dopes them, and they have no carriers. A learned potential cooled each from a melt, at 30 K/ps from 1,900 to 700 K, at no pressure. Its cations began mixed at random, and cells so small can't show whether they would separate. 1 more of this film's cells was dropped for beginning to crystallise. r²SCAN relaxed the cells to zero pressure, though a cube keeps a shear stress, mostly of 1 to 2 GPa, and aged them: it put a vacancy (neutral, and +2) or a proton at each O, or a hydride beside each metal atom, relaxed, undid that and relaxed again, and kept forms that were over 0.04 eV lower with no O–O or metal–metal bond. A wider search can still find lower ones. A sputtered or ALD film isn't made so, and its structure may differ.", "known_errors": "A random sample of defects was repeated, across some tens of amorphous oxides of In or Sn with various other cations. At the same structures, 34 r²SCAN levels differed in VASP by 0.03 eV, and 70 formation energies by 0.05 (root mean squares; 2 and 4% of the gap). From each method's conduction edge, 136 levels lay on average 0.53 eV higher in r²SCAN than in the RPA with G₀W₀'s edge, and 0.38 higher in HSE06 (20 and 14% of G₀W₀'s gap). DD-PBE0's and HISS's differed from the RPA's by 2 and 4% of it (root mean squares), though their gaps are 19 and 23% wider. None of those was a one-electron level, or that of a hydroxyl's own search. The following tests are of the same methods in amorphous In–Ga–Zn oxides, and not in this film. At 34 sites r²SCAN's search was repeated with twice the effort and another seed. Of their 60 forms, 49 kept their energy within 0.05 eV. Seven came out lower, by up to 0.4 eV (about 30% of r²SCAN's gap), and four higher, by up to 0.75. Forms in five compositions were relaxed again in cells eight times as large, in r²SCAN at the lower cutoff and with no new search. Some bare vacancies then gave their electrons to the band, and fell by 0.4 to 1.5 eV (30% of r²SCAN's gap or more), so the small cell can hold forms that a film wouldn't. They were all three neutral ones whose filled level lay within 0.3 eV of the conduction edge, three of 13 from there to 0.7, and seven of nine at +1 within 0.6, but none of 13 deeper forms. With electrons kept at the defect, 39 levels moved by 0.05 eV (root mean square; 4% of that gap), and 81 formation energies by 0.06, but 20 others, in which more than five atoms move over 0.5 Å, by 0.18 (15%). Where the ionised vacancy barely stays at its site, how far it settles depends on the search. ", "lab_check": "Nothing that this method gives for defects in this film has been checked against measurements. Against six measured amorphous oxides with Sn or Mg, HSE06's gaps were on average 31% too narrow, and HISS's and DD-PBE0's 12 and 15% off (root mean squares). What follows is of the same method in oxides of In, Ga and Zn alone. We found no measured thermodynamic level or formation energy of this defect in an amorphous film, so those and their trends with composition are unchecked. In crystalline ZnO, each method makes the vacancy deep, with no stable +1 charge, as is observed. Its filled level's depth there was 32% (1.0 eV) less than its absorption peak's energy in HSE06, which misses our bar of 0.8 eV, and 9 to 11% less in DD-PBE0 and HISS. With no bar set, 53 neutral vacancies' filled levels in amorphous InGaZnO₄ were compared with the mean optical depths of states in two sorts of transistor, which were put down to vacancies only by comparison with DFT. On average HSE06's were 17 and 31% too shallow, DD-PBE0's 36 and 13% too deep, and HISS's within 15%. HSE06's gap of amorphous InGaZnO₄ is 21% under measured ones, and DD-PBE0's and HISS's are 8 to 9% over.", "cell": {"atoms": "In20 Ga10 Sn10 Zn20 O85", "side_Å": 12.06, "film's_density_g/cm³": 6.36}, "site": "cell 2, site 132 (InGaZn2), an O that was chosen at random, apart from its cell's others", "that_O_in_the_perfect_film": {"its_metals_(and_how_many_O_each_has)": "Ga at 1.90 Å (5 O), Zn at 2.00 Å (4 O), Zn at 2.15 Å (5 O), In at 2.33 Å (6 O)", "Bader_charge_e": -1.31, "electron's_potential_energy_over_the_mean_at_O_eV": -0.04, "atoms_within_3.5_Å_xyz": "O 0.00 0.00 0.00; Ga 0.15 1.43 1.23; Zn 0.21 -1.99 0.03; Zn 2.03 0.28 -0.67; In -0.96 0.70 -2.00; O 1.23 0.94 -2.25; O -2.71 -0.50 -0.70; O -0.18 2.92 0.21; O 1.01 0.60 2.72; In -2.61 -0.27 1.45; O 2.32 1.77 0.78; O -1.10 -1.53 2.38; O -1.71 1.67 1.91; O -1.07 -1.45 -2.50; O 3.01 -0.77 0.71; O 1.76 -2.68 -1.16; Zn 0.97 -1.55 2.88; O -1.47 -3.15 0.11; O 1.17 -2.91 1.50"}, "cell's_gap_eV": {"r²SCAN": 0.99, "HSE06": 2.07, "DD-PBE0": 2.85, "HISS": 2.99, "HSE06, relaxed": 2.17}, "calculated_static_permittivity_in_the_correction": 14.9, "charges": [{"charge": "+2", "starting_structures": "31, of which 6 went to another place or bonding", "film's_change": {"furthest_move": "Ga by 0.75 Å", "move_over_0.5_Å": "1 Ga and 1 Zn", "bonds_broken": "1 Sn–O", "bonds_made": "1 Ga–O"}, "atoms_within_3.5_Å_xyz": "Zn 2.09 0.31 -0.62; O 1.00 0.90 -1.99; Zn 0.24 -2.55 -0.16; In -1.16 0.78 -2.22; Ga 0.29 2.02 1.67; O -2.57 -0.38 -0.66; O 1.00 0.58 2.71; O -1.09 -1.50 2.34; In -2.60 -0.21 1.51; O 2.26 1.83 0.82; O -1.03 -1.44 -2.46; O -0.17 3.04 0.22; O -1.66 1.74 1.95; O 2.94 -0.77 0.71; Zn 0.94 -1.56 2.81; O -1.54 -3.11 0.11; O 1.82 -2.71 -1.23", "formation_energy_eV": {"r²SCAN": 3.11, "HSE06": 3.17, "DD-PBE0": 3.87, "HISS": 4.19, "HSE06, relaxed": 3.23}, "of_which_the_images'_correction_in_r²SCAN_eV": 0.37, "a_lower_form_one_hop_away": {"hop": "the vacancy moves", "barrier_in_r²SCAN_eV": 0.41, "formation_energy_eV": {"r²SCAN": 1.84, "HSE06": 1.95, "DD-PBE0": 2.65, "HISS": 3.05, "HSE06, relaxed": 2.01}}}, {"charge": "+1", "starting_structures": "3, of which 3 gave electrons to the conduction band", "no_form": "r²SCAN found none here, and the hybrids weren't tried."}, {"charge": "0", "starting_structures": "41, of which 14 gave electrons to the conduction band", "trapped_electrons": {"of_the_highest_filled_level": "Ga with 3 O has 22% (and gains 0.76 e), Zn with 3 O has 10% (and gains 0.23 e), Zn with 4 O has 8% (and gains 0.17 e)", "closest_of_those_metals": "Ga–Zn at 2.70 Å, against 2.91 in the perfect film"}, "film's_change": {"furthest_move": "Ga by 0.34 Å"}, "atoms_within_3.5_Å_xyz": "Ga 0.06 1.14 1.10; Zn 0.25 -1.97 0.06; Zn 1.97 0.24 -0.58; O 1.07 0.91 -2.10; In -1.12 0.77 -2.20; O -2.66 -0.46 -0.66; O -0.16 2.79 0.28; O 1.02 0.60 2.71; O -1.10 -1.53 2.40; O -1.77 1.62 1.91; O -1.09 -1.41 -2.51; O 2.44 1.76 0.77; In -2.69 -0.31 1.52; O 3.02 -0.79 0.74; O 1.77 -2.68 -1.14; O -1.44 -3.11 0.13; Zn 0.98 -1.55 2.91; O 1.18 -2.92 1.53", "trapped_electrons'_Kohn–Sham_level_eV": {"r²SCAN": -0.41, "HSE06": -0.91, "DD-PBE0": -1.62, "HISS": -1.37, "HSE06, relaxed": -1.07}, "formation_energy_eV": {"r²SCAN": 4.38, "HSE06": 4.18, "DD-PBE0": 4.23, "HISS": 4.7, "HSE06, relaxed": 4.17}}], "level_(+2/0)_from_the_conduction_edge_eV": {"r²SCAN": 0.64, "HSE06": 0.51, "DD-PBE0": 0.18, "HISS": 0.25, "HSE06, relaxed": 0.47}, "that_level_with_the_lower_forms_one_hop_away_eV": {"r²SCAN": 1.27, "HSE06": 1.12, "DD-PBE0": 0.79, "HISS": 0.82, "HSE06, relaxed": 1.08}, "stable_charge_at_the_conduction_edge,_before_any_hop": {"r²SCAN": "+2", "HSE06": "+2", "DD-PBE0": "+2", "HISS": "+2", "HSE06, relaxed": "+2"}, "those_methods_agree_on_it": true, "notes": ["At charge 0, r²SCAN's search found a way under 0.2 eV high on which it gives electrons to the conduction band."], "note_on_the_runs": "A run of rough relaxations has up to four, with the time of all and the steps of the longest.", "run_times": ["rough r²SCAN relaxations of a search, in our DFT code, 25 runs (144 to 145 atoms): 79 to 873 s each on 4 vCPUs (AMD EPYC, Intel Xeon).", "relaxations with a learned potential, and not DFT, 2 runs (144 atoms): 6 s each on one shared H100.", "r²SCAN relaxation and single point, in our DFT code, 3 runs (144 to 145 atoms): 166 to 248 s each on 8 vCPUs (AMD EPYC, Intel Xeon).", "single points in HSE06, DD-PBE0, HISS, with the search for lower states, in our DFT code, 3 runs (144 to 145 atoms): 36 to 38 s each on one H100.", "HSE06 relaxation and single point, in our DFT code, 3 runs (144 to 145 atoms): 20 to 27 s each on one H100.", "the molecule O₂ in each method, in our DFT code (2 atoms): 82 s on one H200.", "r²SCAN force constants by finite differences, in our DFT code (145 atoms): 344 s on 8 vCPUs (Intel Xeon).", "single points in r²SCAN, HSE06, DD-PBE0, HISS, with the search for lower states, in our DFT code (145 atoms): 93 s on one H100.", "single points in HSE06, with the search for lower states, in our DFT code (145 atoms): 31 s on one H100."]}